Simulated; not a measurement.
{"material": "amorphous SiO₂/largely crystalline HfO₂ with an oxide layer of 75% Ce and 25% Ac", "family": "dipole layers between amorphous silica and largely crystalline hafnia", "design": {"dopant": "Ac", "codopant": "Ce", "share": 75}, "added_cations_1e14_per_cm2": {"Ac": 1.81, "Ce": 5.44}, "method": "Learned potentials made this structure. NEP89 quenched the two films, and PET-MAD relaxed them, and then, with every mass set to 25 u, melted the middle of the stack at 5000 K, held it at 3200 K for 4.5 ps, cooled it to 1400 K in 9 ps and then to 100 K, and relaxed it. r²SCAN at 500 eV (PAW, Γ point, dipole correction) then relaxed it for up to 12 steps, towards 0.12 eV/Å. Atoms tagged 0 stayed where the potentials put them, and those tagged 2 moved as one body. The undoped stacks' and crystalline oxides' values were calculated beforehand in the DFT code, with the same PAW files. A threshold shift is the vacuum step of a blank, which is the same stack with a layer of HfO₂, less this stack's.", "check_against_measurements": "This method missed its check: for six elements, differences between mean shifts were 0.32 V off, where 0.25 was allowed and predicting no change gives 0.44. That supports a large change's direction, and not its size. The other quantities are unchecked. No measured shift was compared for Ac. No measured shift was compared for Ce.", "limits": "There is no silicon channel, gate metal or fixed charge, and the layer was put at the interface by hand. The potentials have no explicit long-range electrostatics. PET-MAD's energies favour large dipoles more than r²SCAN's do, so it probably exaggerates differences between layers. The slab's free faces can set its gap. The melt's height is fixed by an assumed volume for each oxide, which the added thickness mostly repeats.", "note": "This is one small glass. Its step scatters from glass to glass by 0.6 to 1.2 V, depending on the layer, so only the mean of many is a prediction. A state's shares are as the DFT code divides it among the atoms, and another division would give other shares.", "zero_of_the_shifts": "The blank only adds HfO₂ to HfO₂, which should shift nothing, yet its vacuum step lies 0.26 ± 0.05 V from that of the stack with no layer, for an unknown cause. So the zero of these shifts is unsure by about that much, and those from the blank were mostly more negative than the measured ones.", "threshold_shift_of_all_cells_V": {"mean": -0.595, "standard_error": 0.069, "cells": 121, "mean_from_the_stack_with_no_layer": -0.328}, "r2SCAN": {"vacuum_step_hafnia_less_silica_eV": -2.194, "slab_gap_eV": 1.18, "highest_filled_state_shares": {"Si": 0.04, "O": 0.94, "Hf": 0.0, "Ac": 0.01, "Ce": 0.01}, "lowest_empty_state_shares": {"Si": 0.0, "O": 0.03, "Hf": 0.0, "Ac": 0.0, "Ce": 0.96}, "threshold_shift_V": 0.219, "largest_force_left_eV_per_angstrom": 0.064, "dopants": {"Ac": {"effective_coordination_number": 6.51, "oxygen_bond_angstrom": 2.55, "share_of_its_oxygens_on_Si": 0.53, "share_of_its_oxygens_on_Hf": 0.47}, "Ce": {"effective_coordination_number": 5.02, "oxygen_bond_angstrom": 2.232, "share_of_its_oxygens_on_Si": 0.5, "share_of_its_oxygens_on_Hf": 0.62}}, "Si_O_Si_bridges": 37, "oxygens_on_one_Si": 22, "O_O_bonds": 0}, "structure_from_the_learned_potentials": {"cell_angstrom": [10.5, 10.5, 30.0], "elements": "Si Si O O O Si O Si Si O O Si O O Si O O O O O O Si O O Si Si Si Si O O O Si O O O O Si O Si O O O O O Si O O O Si O O Si O Si O O Si O O O Si O Si O O O O O Si O Si O O O O Hf O Hf O Hf O O Hf O Hf Hf O O Hf O O O Hf O Hf O Hf O O O Hf O Hf O Hf Hf O Hf O O O O O O O O O O O O Hf O O O O Hf Hf O O Hf O O O Hf Hf Hf O Hf O O Hf O O O O O O O O O Ac Ce O Ce O O O O Ce Ce Ac O O O O Ce Ce", "tags": "01101100010001111011011010111101100111011111110010010011101000001100010021211111222212222112121221111122111221211121212122121212122221222111221111111111111111111111111", "positions_angstrom": [[5.265, 9.789, 6.42], [7.375, 5.862, 9.44], [0.289, 1.586, 13.755], [4.364, 3.748, 6.824], [8.513, 5.363, 10.532], [9.922, 2.367, 12.625], [2.082, 4.79, 7.475], [4.171, 7.804, 8.433], [0.012, 1.104, 7.147], [6.489, 7.28, 12.891], [4.382, 6.175, 8.152], [0.307, 8.926, 6.155], [2.952, 1.602, 7.63], [8.563, 10.291, 10.643], [1.029, 7.2, 17.192], [8.404, 1.775, 12.511], [8.165, 2.928, 14.96], [5.263, 8.869, 7.797], [10.19, 2.006, 11.035], [5.396, 8.392, 16.076], [6.665, 4.502, 8.945], [4.234, 3.858, 12.096], [1.814, 2.938, 9.337], [0.81, 10.486, 6.258], [5.785, 0.528, 13.319], [8.231, 9.89, 6.392], [1.027, 4.1, 16.991], [0.103, 0.096, 14.525], [0.564, 5.709, 11.255], [4.948, 0.386, 11.884], [0.596, 0.721, 8.645], [6.603, 3.172, 14.606], [2.568, 0.393, 12.857], [3.448, 6.298, 5.784], [4.139, 8.991, 5.494], [6.676, 4.816, 14.342], [3.418, 0.922, 11.602], [7.626, 2.247, 9.999], [2.056, 1.378, 8.963], [4.69, 0.312, 14.582], [9.8, 7.465, 9.847], [6.024, 2.149, 13.49], [6.42, 6.936, 10.139], [3.803, 5.288, 11.489], [10.008, 5.727, 10.014], [3.303, 2.548, 11.819], [1.498, 8.148, 5.364], [10.365, 4.466, 8.951], [8.633, 1.348, 10.9], [6.758, 9.815, 5.733], [2.825, 8.132, 7.575], [6.302, 3.154, 9.797], [8.307, 6.558, 8.244], [2.994, 7.885, 5.967], [3.895, 8.125, 9.974], [2.852, 0.579, 10.125], [0.256, 5.439, 12.827], [8.932, 0.849, 6.783], [4.127, 6.873, 13.92], [9.318, 9.075, 5.466], [3.603, 5.219, 7.044], [0.397, 2.699, 7.036], [4.455, 2.186, 7.431], [5.073, 0.924, 6.594], [5.62, 3.538, 11.234], [10.171, 3.913, 13.006], [5.297, 2.321, 8.83], [10.45, 8.149, 7.573], [1.056, 3.74, 8.145], [6.932, 0.246, 16.796], [9.045, 8.014, 8.403], [8.076, 9.159, 7.825], [2.098, 5.589, 24.576], [2.54, 6.977, 16.602], [9.094, 5.589, 24.573], [0.125, 0.181, 19.938], [9.542, 6.317, 13.424], [3.92, 5.053, 20.409], [1.879, 9.242, 20.933], [7.394, 8.822, 20.223], [9.087, 2.779, 24.632], [2.092, 0.338, 24.582], [0.345, 1.63, 24.21], [0.349, 0.377, 22.627], [3.12, 5.536, 14.979], [9.1, 9.468, 23.113], [9.098, 0.34, 24.584], [0.344, 3.103, 22.824], [3.846, 6.878, 24.209], [9.946, 2.014, 19.916], [8.785, 7.068, 20.244], [5.595, 8.028, 24.636], [7.301, 5.686, 20.484], [5.591, 0.338, 24.569], [3.658, 10.127, 20.219], [7.353, 0.371, 22.626], [2.096, 4.216, 23.105], [6.2, 7.277, 20.762], [6.078, 5.695, 18.839], [10.359, 3.35, 16.217], [5.949, 4.168, 17.501], [0.535, 5.648, 19.851], [9.091, 4.214, 23.107], [7.332, 5.625, 22.626], [0.271, 7.43, 20.481], [5.092, 10.346, 16.521], [7.123, 8.367, 18.34], [5.589, 4.218, 23.109], [2.098, 2.781, 24.633], [0.454, 5.621, 17.101], [2.096, 8.031, 24.634], [2.261, 4.005, 20.993], [5.705, 4.274, 21.037], [4.406, 1.487, 19.801], [7.35, 8.349, 22.824], [8.935, 4.309, 21.007], [5.591, 5.586, 24.587], [3.626, 1.315, 16.847], [3.834, 0.369, 22.621], [4.232, 9.521, 18.377], [5.596, 9.46, 23.105], [5.588, 2.779, 24.633], [3.516, 6.779, 19.66], [3.847, 8.345, 22.816], [9.382, 9.341, 20.959], [3.841, 1.629, 24.202], [3.066, 2.251, 18.446], [3.843, 3.093, 22.808], [7.564, 0.357, 19.673], [7.345, 6.878, 24.21], [0.349, 8.349, 22.814], [0.35, 5.626, 22.622], [7.338, 3.099, 22.814], [0.307, 3.798, 20.379], [0.348, 6.882, 24.204], [2.097, 9.467, 23.107], [3.85, 5.622, 22.625], [6.012, 6.801, 14.764], [5.562, 9.786, 20.974], [4.948, 5.684, 16.293], [7.341, 1.632, 24.205], [9.101, 8.029, 24.636], [4.079, 3.983, 18.673], [3.976, 3.991, 13.751], [1.517, 0.217, 15.371], [9.372, 0.191, 15.579], [6.947, 9.977, 13.439], [7.854, 7.096, 15.549], [7.87, 4.599, 17.057], [5.746, 2.89, 15.967], [8.679, 1.885, 17.298], [4.758, 7.158, 11.627], [2.437, 3.893, 16.203], [4.778, 7.349, 18.014], [0.909, 7.902, 18.678], [1.507, 5.567, 13.84], [6.808, 2.842, 18.783], [1.255, 3.384, 18.459], [6.541, 1.747, 20.578], [8.92, 5.069, 15.302], [8.574, 8.562, 12.279], [10.336, 9.429, 13.497], [10.421, 7.97, 16.315], [9.785, 10.25, 18.256], [2.021, 0.818, 19.439], [2.743, 1.676, 14.567], [8.532, 8.938, 16.685]]}, "structure_after_r2SCAN": {"cell_angstrom": [10.5, 10.5, 30.0], "elements": "Si Si O O O Si O Si Si O O Si O O Si O O O O O O Si O O Si Si Si Si O O O Si O O O O Si O Si O O O O O Si O O O Si O O Si O Si O O Si O O O Si O Si O O O O O Si O Si O O O O Hf O Hf O Hf O O Hf O Hf Hf O O Hf O O O Hf O Hf O Hf O O O Hf O Hf O Hf Hf O Hf O O O O O O O O O O O O Hf O O O O Hf Hf O O Hf O O O Hf Hf Hf O Hf O O Hf O O O O O O O O O Ac Ce O Ce O O O O Ce Ce Ac O O O O Ce Ce", "tags": "01101100010001111011011010111101100111011111110010010011101000001100010021211111222212222112121221111122111221211121212122121212122221222111221111111111111111111111111", "positions_angstrom": [[5.265, 9.789, 6.42], [7.381, 5.858, 9.424], [0.304, 1.366, 13.662], [4.364, 3.748, 6.824], [8.511, 5.38, 10.538], [9.926, 2.169, 12.553], [2.082, 4.79, 7.475], [4.171, 7.804, 8.433], [0.012, 1.104, 7.147], [6.502, 7.04, 12.841], [4.382, 6.175, 8.152], [0.307, 8.926, 6.155], [2.952, 1.602, 7.63], [8.561, 10.166, 10.507], [1.06, 6.835, 17.104], [8.406, 1.602, 12.412], [8.218, 2.636, 14.863], [5.263, 8.869, 7.797], [10.216, 1.853, 10.966], [5.384, 8.035, 15.962], [6.665, 4.502, 8.945], [4.275, 3.697, 12.035], [1.817, 2.936, 9.348], [0.81, 10.486, 6.258], [5.811, 0.265, 13.208], [8.231, 9.89, 6.392], [1.081, 3.719, 16.882], [0.143, -0.137, 14.403], [0.546, 5.636, 11.27], [4.974, 0.142, 11.776], [0.596, 0.721, 8.645], [6.664, 2.869, 14.495], [2.602, 0.194, 12.751], [3.448, 6.298, 5.784], [4.139, 8.991, 5.494], [6.712, 4.51, 14.244], [3.471, 0.734, 11.507], [7.68, 2.198, 9.92], [2.056, 1.378, 8.963], [4.725, 0.004, 14.468], [9.842, 7.428, 9.827], [6.026, 1.883, 13.383], [6.428, 6.939, 10.114], [3.783, 5.104, 11.429], [10.014, 5.707, 10.008], [3.397, 2.347, 11.778], [1.498, 8.148, 5.364], [10.365, 4.466, 8.951], [8.652, 1.216, 10.792], [6.758, 9.815, 5.733], [2.825, 8.132, 7.575], [6.356, 3.115, 9.764], [8.307, 6.558, 8.244], [2.994, 7.885, 5.967], [3.888, 8.084, 9.986], [2.864, 0.487, 10.044], [0.238, 5.247, 12.812], [8.932, 0.849, 6.783], [4.149, 6.594, 13.866], [9.318, 9.075, 5.466], [3.603, 5.219, 7.044], [0.397, 2.699, 7.036], [4.455, 2.186, 7.431], [5.073, 0.924, 6.594], [5.699, 3.448, 11.23], [10.169, 3.716, 12.947], [5.297, 2.321, 8.83], [10.45, 8.149, 7.573], [1.056, 3.74, 8.145], [6.957, -0.161, 16.698], [9.045, 8.014, 8.403], [8.076, 9.159, 7.825], [2.156, 5.081, 24.451], [2.585, 6.67, 16.539], [9.152, 5.081, 24.448], [0.159, -0.283, 19.808], [9.525, 6.089, 13.459], [4.016, 4.662, 20.263], [1.929, 8.759, 20.834], [7.426, 8.342, 20.118], [9.145, 2.272, 24.507], [2.151, -0.169, 24.457], [0.403, 1.123, 24.085], [0.407, -0.131, 22.502], [3.132, 5.279, 14.913], [9.159, 8.96, 22.988], [9.157, -0.168, 24.459], [0.402, 2.596, 22.699], [3.904, 6.371, 24.084], [10.037, 1.557, 19.818], [8.806, 6.596, 20.098], [5.654, 7.521, 24.511], [7.347, 5.205, 20.368], [5.65, -0.169, 24.444], [3.683, 9.662, 20.112], [7.412, -0.136, 22.501], [2.155, 3.709, 22.98], [6.252, 6.788, 20.709], [5.98, 5.252, 18.81], [10.385, 3.023, 16.107], [5.928, 3.771, 17.405], [0.562, 5.218, 19.735], [9.15, 3.706, 22.982], [7.39, 5.117, 22.501], [0.291, 6.992, 20.378], [5.116, 9.976, 16.396], [7.109, 7.927, 18.251], [5.647, 3.711, 22.984], [2.156, 2.273, 24.508], [0.538, 5.246, 17.038], [2.154, 7.523, 24.51], [2.34, 3.57, 20.858], [5.759, 3.772, 20.925], [4.395, 1.042, 19.76], [7.409, 7.842, 22.699], [8.981, 3.829, 20.878], [5.649, 5.079, 24.462], [3.686, 0.97, 16.76], [3.892, -0.138, 22.496], [4.281, 9.131, 18.257], [5.655, 8.952, 22.98], [5.647, 2.271, 24.508], [3.543, 6.392, 19.536], [3.905, 7.838, 22.691], [9.432, 8.852, 20.84], [3.899, 1.122, 24.077], [3.078, 1.799, 18.386], [3.901, 2.585, 22.683], [7.626, -0.09, 19.585], [7.403, 6.37, 24.086], [0.407, 7.842, 22.689], [0.409, 5.118, 22.496], [7.397, 2.591, 22.689], [0.38, 3.368, 20.266], [0.407, 6.375, 24.079], [2.156, 8.959, 22.982], [3.908, 5.114, 22.5], [6.053, 6.455, 14.656], [5.604, 9.295, 20.837], [4.964, 5.321, 16.224], [7.4, 1.125, 24.08], [9.159, 7.521, 24.511], [4.081, 3.535, 18.564], [4.012, 3.782, 13.688], [1.558, 0.004, 15.257], [9.428, -0.122, 15.488], [6.989, 9.738, 13.326], [7.837, 6.754, 15.548], [7.866, 4.226, 17.048], [5.806, 2.535, 15.846], [8.699, 1.563, 17.207], [4.744, 7.005, 11.578], [2.469, 3.551, 16.06], [4.814, 6.972, 17.885], [0.904, 7.525, 18.587], [1.492, 5.323, 13.825], [6.771, 2.401, 18.686], [1.285, 2.954, 18.33], [6.546, 1.272, 20.459], [8.967, 4.781, 15.278], [8.607, 8.342, 12.124], [10.408, 9.201, 13.37], [10.452, 7.554, 16.189], [9.777, 9.815, 18.138], [2.046, 0.309, 19.296], [2.821, 1.441, 14.462], [8.59, 8.602, 16.58]]}, "run_times": ["melt and quench of 2 cells with the learned potential PET-MAD, 64 runs (167 atoms): 2,176 to 5,663 s each on 4 vCPUs (AMD EPYC, Intel Xeon).", "r²SCAN relaxation, 126 runs (167 atoms): 623 to 8,731 s each on 16 vCPUs (AMD EPYC, Intel Xeon).", "HSE06 single point, 4 runs (167 atoms): 1,169 to 1,828 s each on 16 vCPUs (AMD EPYC, Intel Xeon).", "r²SCAN relaxation, with no result as it passed its time limit: 21,604 s on 16 vCPUs (Intel Xeon)."]}